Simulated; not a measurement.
{"formula": "Sr5Sn2Sb", "space_group": "I4/mcm", "property": "Bader charges", "method": {"name": "r²SCAN, with Bader's analysis of the density", "program": "our DFT code", "known_error": "In our tests on over 100 crystals, our DFT code's and VASP's mean charges of an element differed by 0.01 e in the median, and by about 0.3 e at most, in perchlorates, where our DFT code's match a calculation with all the electrons."}, "notes": ["A Bader charge is not an oxidation state: in a salt it's usually smaller, and in an alloy it also counts how the atoms share the space.", "Our own script averages the atoms' charges, and gives any maximum of the density on a bond between two like atoms of a non-metal or metalloid to those atoms.", "The values leave out spin–orbit coupling.", "The remaining notes are on the crystal's structure and ground state.", "r²SCAN can choose the wrong magnetic order, or give one to a crystal that really has none."], "caution": "The crystal's structure or ground state is in some doubt; see the notes after the results.", "values": {"mean_charges_e": {"Sr": 1.28, "Sn": -1.93, "Sb": -2.2}, "mean_basin_volumes_Å3": {"Sr": 24.1, "Sn": 51.5, "Sb": 64.1}, "electrons_outside_the_atoms_per_formula_unit": 0.35}, "structure": {"cell": {"a": 8.632, "c": 15.901}, "sites": [["Sr", "4c", 0, 0, 0], ["Sr", "16l", 0.1699, 0.6699, 0.1448], ["Sn", "8h", 0.3779, 0.8779, 0], ["Sb", "4a", 0, 0, 0.25]], "relaxed_in": "r²SCAN", "starting_structure": "a calculated one from the Alexandria database"}, "ground_state": {"method": "r²SCAN", "program": "our DFT code", "energy_above_hull_meV_per_atom": 6, "magnetic_order": "antiferromagnetic"}, "notes_on_the_results": {"notes": ["The density has maxima away from the nuclei, whose 0.35 electrons per formula unit belong to no atom.", "The basins leave out 3% of the cell, where the density is under 0.001 electrons per bohr³ or belongs to no atom.", "The remaining notes are on the crystal's structure and ground state.", "Each spin is spread over several atoms or lies between them. The spin density's absolute value adds up to 0.91 μB per formula unit, and the moments within atomic spheres, without their signs, to 0.21. The state that counts as parallel spins has a net moment of 0.98 μB per formula unit.", "The ground state's band edges weren't searched for again with spin–orbit coupling, so its gap with that may be too wide."]}, "run_times": {"this_property": ["Our DFT code, r²SCAN single point with Bader charges (32 atoms, 72 k-points, spin-polarised): 5.2 min on 16 vCPUs (Intel Xeon)."]}}